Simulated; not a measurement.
{"formula": "Ca2ZrIr3", "space_group": "P6_3/mmc", "property": "relaxed structure and formation energy", "method": {"name": "r²SCAN", "program": "dft", "known_error": "On alloys and other crystals with few anions or none in our tests, it missed measured formation enthalpies by 0.05 eV per atom and volumes by 1.5% on average. Its competing phases and elements may have used any of our builds. Put on one zero, their energies agreed within 0.13 meV per atom in nine of ten, but about one magnetic run in fifty ended in another state."}, "notes": ["A learned potential took the relaxation's first steps, and DFT finished it. No distortion of lower symmetry was looked for, except any that an order of spins or orbitals brings, so the crystal may be unstable against one.", "The values with spin–orbit coupling rest on a further run, with no atom moved. All the others leave it out.", "The hull is built from a list of measured and predicted phases of these elements, in the same method. Most of those were relaxed by a learned potential and then loosely by DFT, which in a few left the potential's cell as it was.", "In our tests the cohesive energies of 22 transition metals missed by 0.4 eV per atom on average, and a compound carries its elements' errors in proportion.", "The states at the Fermi level are averaged over about 0.1 eV.", "The formation energy is relative to fcc Ca, ω-Zr (lower in r²SCAN than its usual form) and fcc Ir.", "Our list of phases has no other structure of this formula, so none was compared."], "structure": {"cell": {"a": 5.716, "c": 8.215}, "sites": [["Ca", "4f", "1/3", "2/3", 0.0702], ["Zr", "2a", 0, 0, 0], ["Ir", "6h", 0.8232, 0.6464, 0.25]], "relaxed_in": "r²SCAN", "before_relaxation": {"source": "a guess, made by putting other elements into another crystal's structure, and relaxing or resizing it with learned potentials", "space_group": "P6_3/mmc", "cell": {"a": 5.699, "c": 8.26}, "sites": [["Ca", "4f", "1/3", "2/3", 0.0709], ["Zr", "2a", 0, 0, 0], ["Ir", "6h", 0.8215, 0.643, 0.25]]}}, "values": {"formation_energy_eV_per_atom": -0.644, "energy_above_hull_meV_per_atom": 0, "cohesive_energy_eV_per_atom": 5.85, "band_gap_eV": 0.0, "states_at_fermi_level_per_eV_per_atom": 0.81, "unenhanced_sommerfeld_coefficient_mJ_per_K2_per_mol_of_atoms": 1.9, "density_g_per_cm3": 10.69, "volume_Å3_per_atom": 19.37, "magnetic_order": "none", "formation_energy_with_spin_orbit_eV_per_atom": -0.634, "band_gap_with_spin_orbit_eV": 0.0, "states_at_fermi_level_with_spin_orbit_per_eV_per_atom": 0.81, "dimensions_of_bonding": 3, "is_polar": false, "nearest_neighbours_Å": {"Ir–Ir": 2.68, "Zr–Ir": 2.7, "Ca–Ca": 2.95}, "neighbours": {"Ca": "4 Ca (1 at 2.95 and 3 at 3.50 Å), 9 Ir (3 at 3.05 and 6 at 3.22 Å) and 3 Zr at 3.35 Å", "Zr": "6 Ir at 2.70 Å and 6 Ca at 3.35 Å [icosahedron]", "Ir": "4 Ir (2 at 2.68 and 2 at 3.03 Å), 2 Zr at 2.70 Å and 6 Ca (2 at 3.05 and 4 at 3.22 Å) [icosahedron]"}, "lowest_mixture_of_other_formulas": [{"formula": "CaIr2", "space_group": "P6_3/mmc", "share_of_atoms": 0.375, "formation_energy_eV_per_atom": -0.545, "structure_is_by_analogy": true}, {"formula": "ZrIr", "space_group": "Cmcm", "share_of_atoms": 0.333, "formation_energy_eV_per_atom": -0.972, "structure_is_from": "the Materials Project"}, {"formula": "Ca5Ir2", "space_group": "C2/c", "share_of_atoms": 0.292, "formation_energy_eV_per_atom": -0.347, "structure_is_from": "Alexandria"}], "energy_above_that_mixture_meV_per_atom": -14}, "notes_on_the_results": {"notes": ["The relaxed crystal is itself among the listed phases, one built by analogy with a form of Ca₂MgIr₃.", "No lower state came from starting with parallel or opposed spins."]}, "run_times": {"relaxation_and_ground_state": ["The learned potential PET-MAD, first guess at the structure, which DFT may not use (12 atoms): 17 s on 4 vCPUs (AMD EPYC).", "r²SCAN single point, 7 runs (12 atoms): from 8 s (180 k-points, light settings) to 26 s (180 k-points, spin-polarised, light settings) on 4 vCPUs (AMD EPYC), summing to 1.9 min.", "r²SCAN single point, 4 runs (spin-polarised, light settings): from 10 s (12 atoms, 180 k-points) to 21 s (24 atoms, 90 k-points) on 16 vCPUs (AMD EPYC), summing to 61 s.", "r²SCAN relaxation (12 atoms, 245 k-points, 6 steps): 10 s on 16 vCPUs (AMD EPYC).", "r²SCAN single point with band energies (12 atoms, 245 k-points, bands at 95 k-points): 13 s on 16 vCPUs (Intel Xeon).", "r²SCAN single point with density of states (12 atoms, 100 k-points, 800-point k-mesh for the density of states): 24 s on 4 vCPUs (AMD EPYC).", "r²SCAN+SOC single point with density of states (12 atoms, 100 k-points, 800-point k-mesh for the density of states): 34 s on 16 vCPUs (AMD EPYC).", "Together these used 42 vCPU-minutes."]}}